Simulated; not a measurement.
{"formula": "TlNpBr5", "space_group": "C2/c", "property": "refractive index and optical absorption", "method": {"name": "r²SCAN+rVV10 by independent particles, moved to HSE06's gap, without excitons, local fields, phonons or spin–orbit coupling", "program": "dft", "known_error": "We have no test on magnets, and in our tests on 54 other crystals with direct gaps over 1.2 eV, it missed the refractive index measured below the gap by 3% on average."}, "notes": ["In a magnet one shift for all transitions is crude, and those within an ion's own shell, which colour many such crystals, are missing. With Tl and Np, spin–orbit coupling could lower the edge by anything from almost nothing to about 1.2 eV, and no value from this spectrum is corrected for that. If p, d or f levels of Tl and Np form a band edge, spin–orbit coupling mixes them, which can brighten a weak or forbidden transition, though not one that parity forbids, and can shrink the spread between polarisations. r²SCAN+rVV10 misplaces the f levels of Np, so the transitions from or to them are unreliable.", "Spin–orbit coupling, which is left out, splits a partly filled f shell, and may change the gap and this spectrum markedly.", "The onsets share the error of HSE06's gap. We have no test on such magnets, and in our tests on four magnetic dioxides of actinides HSE06 missed the measured gap by 0.3 eV on average.", "The remaining notes are on the crystal's structure and ground state.", "A partly filled 5f shell has several states in r²SCAN, and a calculation can end in one that is up to 0.1 eV per atom above the lowest, with another gap and another ranking of the magnetic orders.", "The ground state's moments on neptunium are the spins alone, without the orbital moments that spin–orbit coupling brings. The real moments on neptunium, and their order, may be quite different, or they may vanish.", "r²SCAN puts the filled 5f levels of neptunium too high and the empty ones too low, so the real gap may be much wider than r²SCAN's, as it was by 1.5 to 2 eV in our tests of three dioxides.", "r²SCAN+rVV10 can choose the wrong magnetic order, or give one to a crystal that really has none."], "caution": "The crystal's structure or ground state is in some doubt; see the notes after the results.", "structure": {"cell": {"a": 12.228, "b": 7.54, "c": 11.471, "beta": 114.23}, "sites": [["Tl", "4e", 0, 0.4992, 0.25], ["Np", "4a", 0, 0, 0], ["Br", "4e", 0, 0.0479, 0.25], ["Br", "8f", 0.1177, 0.3165, 1.0349], ["Br", "8f", 0.2074, 0.1756, 0.6235]], "relaxed_in": "r²SCAN+rVV10", "starting_structure": "a calculated one from the Alexandria database"}, "values": {"refractive_index_at_long_wavelengths": 2.03, "electronic_permittivity": 4.1, "refractive_index_at_589_nm": 2.12, "refractive_index_at_589_nm_by_polarisation": {"at 20° from c": 2.03, "along b": 2.14, "at 44° from a": 2.17}, "birefringence_at_long_wavelengths": 0.109, "birefringence_at_589_nm": 0.14, "abbe_number": null, "onset_of_direct_absorption_at_1_per_μm_eV": 2.73, "onset_above_band_gap_eV": 0.21, "onset_of_direct_absorption_at_10_per_μm_eV": 4.09, "direct_absorption_at_589_nm_per_μm": 0, "efficiency_of_an_ideal_solar_cell_0.5_μm_thick_by_direct_absorption_percent": 7.2}, "ground_state": {"method": "r²SCAN+rVV10", "program": "dft", "energy_above_hull_meV_per_atom": 51, "magnetic_order": "antiferromagnetic"}, "notes_on_the_results": {"notes": ["Every transition is moved up by 1.22 eV, which makes the least direct gap 2.57 eV, as in HSE06. The band gap in HSE06 is 2.52 eV, and without phonons nothing is absorbed between the two.", "The transition across r²SCAN+rVV10's least direct gap, at Γ, is forbidden or nearly so: its Kane energy 2|p|²/m is under 0.01 eV. The first transition at that point whose mean Kane energy is 1 eV or more lies 2.61 eV higher.", "Some polarisation reaches 1 per μm at 2.65 eV, and at 3.04 eV all of them do, a spread of 0.38 eV. The first polarisation lies at 7° from a and the last at 32° from c, 41° apart. In between, the strongest absorption falls back to 1.3 per μm, at 2.97 eV.", "Up to 10 eV, the mean ε₂, smoothed by 0.1 eV, has peaks of 4.0 at 5.7 eV and 5.9 at 6.9 eV.", "The mean index rises by 0.0939 from 656 to 486 nm, for an Abbe number of 11.9, which doesn't count, since the crystal absorbs at or near those wavelengths.", "Sunlight (AM1.5G) offers 6.0 mA/cm² above the band gap of 2.52 eV, of which a film 500 nm thick on a mirror, with no reflection at its front, absorbs 3.6 by direct transitions. With only the radiative loss of a perfect absorber with that gap, a film's efficiency would be 7.2%.", "The remaining notes are on the crystal's structure and ground state.", "The crystal's relaxation moved far from the starting structure."]}, "run_times": {"this_property": ["HSE06 single point with band energies, 2 runs (14 atoms, 18 k-points, spin-polarised): 11 min (bands at 4 k-points) and 11 min (bands at 6 k-points) on 16 vCPUs (Intel Xeon).", "PBEsol+U single point, 2 runs (14 atoms, 9 k-points, spin-polarised): 16 s to 3.6 min each on 4 vCPUs (Intel Xeon).", "PBEsol+U search for the lowest filling of the orbitals (14 atoms, 9 k-points, spin-polarised, light settings): 3.3 min on 4 vCPUs (Intel Xeon).", "r²SCAN+rVV10 single point with independent-particle optics, 2 runs (14 atoms, 84 k-points, spin-polarised): 6.8 min (1 k-point for the optics, 48 empty bands) and 27 min (107 empty bands, k·p interpolation between the k-points) on 16 vCPUs (Intel Xeon).", "Together these used 15 vCPU-hours."]}}